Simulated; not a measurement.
{"formula": "Pd5Cu4Al", "space_group": "P4/mmm", "property": "relaxed structure and formation energy", "method": {"name": "r²SCAN", "program": "dft", "known_error": "On alloys and other crystals with few anions or none in our tests, it missed measured formation enthalpies by 0.05 eV per atom and volumes by 1.5% on average. Its competing phases and elements may have used any of our builds. Put on one zero, their energies agreed within 0.13 meV per atom in nine of ten, but about one magnetic run in fifty ended in another state."}, "notes": ["A learned potential took the relaxation's first steps, and DFT finished it. No distortion of lower symmetry was looked for, except any that an order of spins or orbitals brings, so the crystal may be unstable against one.", "The hull is built from a list of measured and predicted phases of these elements, in the same method. Most of those were relaxed by a learned potential and then loosely by DFT, which in a few left the potential's cell as it was.", "In our tests the cohesive energies of 22 transition metals missed by 0.4 eV per atom on average, and a compound carries its elements' errors in proportion.", "The states at the Fermi level are averaged over about 0.1 eV.", "A label such as Pd1 counts that element's sites, in the structure's order.", "The formation energy is relative to fcc Pd (ferromagnetic in r²SCAN, unlike the real metal; the moments lower that metal by about 10 meV per Pd atom), fcc Cu and fcc Al.", "Our list of phases has no other structure of this formula, so none was compared."], "structure": {"cell": {"a": 3.014, "c": 14.69}, "sites": [["Pd", "1a", 0, 0, 0], ["Pd", "2g", 0, 0, 0.1994], ["Pd", "2g", 0, 0, 0.4011], ["Cu", "2h", 0.5, 0.5, 0.0991], ["Cu", "2h", 0.5, 0.5, 0.2961], ["Al", "1d", 0.5, 0.5, 0.5]], "relaxed_in": "r²SCAN", "before_relaxation": {"source": "a calculated one from the Alexandria database", "space_group": "P4/mmm", "cell": {"a": 3.055, "c": 14.834}, "sites": [["Pd", "1a", 0, 0, 0], ["Pd", "2g", 0, 0, 0.1999], ["Pd", "2g", 0, 0, 0.402], ["Cu", "2h", 0.5, 0.5, 0.0995], ["Cu", "2h", 0.5, 0.5, 0.2968], ["Al", "1d", 0.5, 0.5, 0.5]]}}, "values": {"formation_energy_eV_per_atom": -0.338, "energy_above_hull_meV_per_atom": 33, "cohesive_energy_eV_per_atom": 4.31, "band_gap_eV": 0.0, "states_at_fermi_level_per_eV_per_atom": 0.25, "unenhanced_sommerfeld_coefficient_mJ_per_K2_per_mol_of_atoms": 0.58, "density_g_per_cm3": 10.12, "volume_Å3_per_atom": 13.35, "magnetic_order": "none", "dimensions_of_bonding": 3, "is_polar": false, "nearest_neighbours_Å": {"Pd–Cu": 2.56, "Pd–Al": 2.58}, "neighbours": {"Pd1": "8 Cu at 2.58 Å and 6 Pd (2 at 2.93 and 4 at 3.01 Å)", "Pd2": "8 Cu (4 at 2.56 and 4 at 2.59 Å) and 6 Pd (1 at 2.93, 1 at 2.96 and 4 at 3.01 Å)", "Pd3": "4 Al at 2.58 Å, 4 Cu at 2.63 Å and 6 Pd (1 at 2.90, 1 at 2.96 and 4 at 3.01 Å)", "Cu1": "8 Pd (4 at 2.58 and 4 at 2.59 Å) and 6 Cu (1 at 2.89, 1 at 2.91 and 4 at 3.01 Å)", "Cu2": "8 Pd (4 at 2.56 and 4 at 2.63 Å), 5 Cu (1 at 2.89 and 4 at 3.01 Å) and 1 Al at 3.00 Å", "Al": "8 Pd at 2.58 Å, 2 Cu at 3.00 Å and 4 Al at 3.01 Å"}, "lowest_mixture_of_other_formulas": [{"formula": "Pd6Cu5Al", "space_group": "Cmmm", "share_of_atoms": 0.6, "formation_energy_eV_per_atom": -0.337, "structure_is_from": "OQMD"}, {"formula": "Pd4Cu3Al", "space_group": "I4/mmm", "share_of_atoms": 0.4, "formation_energy_eV_per_atom": -0.424, "structure_is_from": "Alexandria"}], "energy_above_that_mixture_meV_per_atom": 33}, "notes_on_the_results": {"notes": ["The relaxed crystal is itself among the listed phases, one from Alexandria.", "No lower state came from starting with parallel spins."]}, "run_times": {"relaxation_and_ground_state": ["The learned potential PET-MAD, first guess at the structure, which DFT may not use (10 atoms): 13 s on 4 vCPUs (Intel Xeon).", "r²SCAN single point, 5 runs (10 atoms): from 9 s (256 k-points, spin-polarised, light settings) to 24 s (676 k-points) on 4 vCPUs, summing to 75 s.", "r²SCAN relaxation (10 atoms, 288 k-points, 5 steps): 22 s on 4 vCPUs (AMD EPYC).", "r²SCAN single point with band energies (10 atoms, 324 k-points, bands at 169 k-points): 11 s on 16 vCPUs (AMD EPYC).", "Together these used 10 vCPU-minutes."]}}